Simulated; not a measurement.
{"series": "Co(CH3NC(CH3)NCH2)(Me-amd)* → Co(Me-amd)* + CH3NC(CH3)NCH2* (Me-amd is N,N'-dimethylacetamidinate, C4H9N2), on the clean faces of conductors", "what_changes": "the face", "about": "These values are gathered from the members' own records, and the series may have further members that aren't given here. A pair of members is compared in the methods that have both. The methods disagree on it if two put it in opposite orders, each by more than any stated margin, and it's otherwise too close to tell if one is within that margin. Signs are counted likewise. A percentage is null where the mean size is within the margin. Agreement between methods doesn't show that they're right.", "quantities": [{"quantity": "the reaction's energy, in eV", "methods_and_checks": ["Plane-wave PAW DFT. rev-vdW-DF2 made the structures and vibrations, from starts that learned potentials proposed, and r²SCAN+rVV10, optB88-vdW and RPBE are single points on those structures. optB88-vdW is close kin to rev-vdW-DF2, so their agreement shows little, and RPBE has no dispersion, so it binds large fragments too weakly. A star marks what is adsorbed. Each fragment is alone in its cell on a clean face, where a film that grows is crowded and rough. Energies are electronic, with no zero-point energy unless they say so. Against 9 binding energies of H, O and small molecules on Ru, Rh and Ir, derived from measurements, the mean absolute error was 0.33 eV (29% of the mean size) in rev-vdW-DF2, 0.49 (43%) in r²SCAN+rVV10, 0.33 (29%) in optB88-vdW and 0.29 (25%) in RPBE. In rev-vdW-DF2, all of them were too strong. RPBE's error is mostly that of NH₃ and two alkanes, which it binds too weakly or not at all. In rev-vdW-DF2, 7 differences between them of over 0.2 eV (0.61 on average) were 25% off, and 100% had the right sign. So rev-vdW-DF2 missed our pass mark (0.2 eV and 25%, with differences under 50% off and 85% right in sign). Trends between faces are barely tested. No measured case had a halogen, a precursor or a large ligand, or was on Mo or a compound. In all 26 whole reactions that were checked against tabulated enthalpies (of metal halides, carbonyls and RuO₄), all four methods put the way from the gaseous precursor to the film too far uphill, by a mean 1.6 to 1.9 eV a molecule (47% to 57% of the mean size). Their spread doesn't show this error, and how it's shared among the steps is unknown."], "members": [{"member": "Co(0001)", "note": "Co(CH3NC(CH3)NCH2)(Me-amd)* changes the cell's moment by -2.3 μB in rev-vdW-DF2, but by +1.3 in r²SCAN+rVV10, so their magnetic states may differ.", "rev-vdW-DF2": 0.12, "r²SCAN+rVV10": -0.26, "optB88-vdW": 0.0, "RPBE": -0.83}, {"member": "CoAl(110)", "note": "Co(CH3NC(CH3)NCH2)(Me-amd)* has a moment, but r²SCAN+rVV10 would make the whole slab a magnet. So that method ran without spin, and its energy includes rev-vdW-DF2's change with spin, of -0.13 eV. Co(Me-amd)* has a moment, but r²SCAN+rVV10 would make the whole slab a magnet. So that method ran without spin, and its energy includes rev-vdW-DF2's change with spin, of -0.36 eV.", "rev-vdW-DF2": -0.23, "optB88-vdW": -0.27, "RPBE": 0.0}, {"member": "CoSi(100)", "note": "Co(Me-amd)* has a moment, but r²SCAN+rVV10 would make the whole slab a magnet. So that method ran without spin, and its energy includes rev-vdW-DF2's change with spin, of -0.04 eV.", "rev-vdW-DF2": 0.02, "r²SCAN+rVV10": 0.12, "optB88-vdW": -0.03, "RPBE": -0.37}, {"member": "CoSi₂(110)", "rev-vdW-DF2": -2.24, "r²SCAN+rVV10": -2.3, "optB88-vdW": -2.13, "RPBE": -2.39}]}, {"quantity": "the barrier, as the rise from the reactants to the highest of them, the top and the products, in eV", "methods_and_checks": ["Plane-wave PAW DFT. rev-vdW-DF2 made the structures and vibrations, from starts that learned potentials proposed, and r²SCAN+rVV10, optB88-vdW and RPBE are single points on those structures. optB88-vdW is close kin to rev-vdW-DF2, so their agreement shows little, and RPBE has no dispersion, so it binds large fragments too weakly. A star marks what is adsorbed. Each fragment is alone in its cell on a clean face, where a film that grows is crowded and rough. Energies are electronic, with no zero-point energy unless they say so. Against 15 barriers of small molecules on Ru, Rh, Ir and NiAl, derived from measurements (three are those of functionals that match molecular beams, one of them RPBE), the mean absolute error was 0.41 eV (46% of the mean size) in rev-vdW-DF2, 0.50 (55%) in r²SCAN+rVV10, 0.35 (39%) in optB88-vdW and 0.16 (18%) in RPBE. On average rev-vdW-DF2 put the 7 from the gas 0.56 eV (77%) too low, the 5 splittings on the surface 0.29 eV (31%) too low and the 3 recombinations 0.28 eV (22%) too high. In rev-vdW-DF2, 29 differences between them of over 0.2 eV (0.87 on average) were 58% off, and 86% had the right sign. So rev-vdW-DF2 missed our pass mark (0.2 eV and 25%, with differences under 50% off and 85% right in sign). RPBE met it. Trends between faces are barely tested. No measured case had a halogen, a precursor or a large ligand, or was on Mo or a silicide. In all 26 whole reactions that were checked against tabulated enthalpies (of metal halides, carbonyls and RuO₄), all four methods put the way from the gaseous precursor to the film too far uphill, by a mean 1.6 to 1.9 eV a molecule (47% to 57% of the mean size). Their spread doesn't show this error, and how it's shared among the steps is unknown."], "members": [{"member": "Co(0001)", "note": "Co(CH3NC(CH3)NCH2)(Me-amd)* changes the cell's moment by -2.3 μB in rev-vdW-DF2, but by +1.3 in r²SCAN+rVV10, so their magnetic states may differ. The top changes the cell's moment by -0.5 μB in rev-vdW-DF2, but by +3.0 in r²SCAN+rVV10, so their magnetic states may differ.", "rev-vdW-DF2": 0.94, "r²SCAN+rVV10": 0.5, "optB88-vdW": 0.89, "RPBE": 0.72}, {"member": "CoAl(110)", "note": "On the lowest proposed path DFT couldn't converge this step's saddle, so the barrier is only an estimate, which may be too high or too low. Co(CH3NC(CH3)NCH2)(Me-amd)* has a moment, but r²SCAN+rVV10 would make the whole slab a magnet. So that method ran without spin, and its energy includes rev-vdW-DF2's change with spin, of -0.13 eV. Co(Me-amd)* has a moment, but r²SCAN+rVV10 would make the whole slab a magnet. So that method ran without spin, and its energy includes rev-vdW-DF2's change with spin, of -0.36 eV. The top has a moment, but r²SCAN+rVV10 would make the whole slab a magnet. So that method ran without spin, and its energy includes rev-vdW-DF2's change with spin, of -0.34 eV. ", "rev-vdW-DF2": 0.43, "optB88-vdW": 0.39, "RPBE": 0.56}, {"member": "CoSi(100)", "note": "On the lowest proposed path DFT found no saddle, and its products relaxed straight back to the reactants. The path may rise further, so the barrier is a lower bound for it. Co(Me-amd)* has a moment, but r²SCAN+rVV10 would make the whole slab a magnet. So that method ran without spin, and its energy includes rev-vdW-DF2's change with spin, of -0.04 eV. The top has a moment, but r²SCAN+rVV10 would make the whole slab a magnet. So that method ran without spin, and its energy includes rev-vdW-DF2's change with spin, of -0.00 eV.", "rev-vdW-DF2": 0.43, "r²SCAN+rVV10": 0.55, "optB88-vdW": 0.37, "RPBE": 0.17}, {"member": "CoSi₂(110)", "rev-vdW-DF2": 0.65, "r²SCAN+rVV10": 0.49, "optB88-vdW": 0.58, "RPBE": 0.59}]}]}